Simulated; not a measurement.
{"formula": "CaSn3(P2O7)2", "space_group": "P2_1/c", "property": "electric field gradients and quadrupole couplings", "method": {"name": "r²SCAN", "program": "dft", "known_error": "In our tests on 74 crystals, 83 quadrupole couplings of various elements lay typically 10% from the measured ones, and within 25% four times in five, though small ones can be far off."}, "notes": ["The gradients are for atoms at rest. Vzz is the tensor's principal value of largest size. A coupling is the size of eQVzz/h, for the isotope's tabulated quadrupole moment Q (Stone, IAEA, INDC(NDS)-0833, 2021). A site's number counts its element's sites in the structure's order.", "Spin–orbit coupling is left out, which can move the gradients at and beside Sn. In our tests it moved some heavy elements' by next to nothing, and Bi's in Bi₂Se₃ by over half.", "The remaining notes are on the crystal's structure and ground state.", "The gap in r²SCAN is typically 20 to 30% too narrow, by our tests."], "caution": "Some of these results are doubtful; see the notes after them.", "values": {"sites": {"Ca": {"Vzz_1e21_V_per_m2": -4.56, "asymmetry": 0.56, "isotope": "43Ca", "quadrupole_coupling_size_MHz": 4.5, "highest_NQR_line_MHz": 0.932}, "Sn1": {"Vzz_1e21_V_per_m2": -7.56, "asymmetry": 0.82}, "Sn2": {"Vzz_1e21_V_per_m2": -26.1, "asymmetry": 0.56}, "P1": {"Vzz_1e21_V_per_m2": 4.78, "asymmetry": 0.47}, "P2": {"Vzz_1e21_V_per_m2": 6.71, "asymmetry": 0.45}, "O1": {"Vzz_1e21_V_per_m2": 8.33, "asymmetry": 0.2, "Vzz_axis": "towards a neighbouring P", "isotope": "17O", "quadrupole_coupling_size_MHz": 5.15, "highest_NQR_line_MHz": 1.53}, "O2": {"Vzz_1e21_V_per_m2": 10.7, "asymmetry": 0.3, "Vzz_axis": "at 13° to its shortest bond (to P)", "isotope": "17O", "quadrupole_coupling_size_MHz": 6.64, "highest_NQR_line_MHz": 1.96}, "O3": {"Vzz_1e21_V_per_m2": 9.36, "asymmetry": 0.63, "Vzz_axis": "towards a neighbouring P", "isotope": "17O", "quadrupole_coupling_size_MHz": 5.79, "highest_NQR_line_MHz": 1.63}, "O4": {"Vzz_1e21_V_per_m2": 12.8, "asymmetry": 0.54, "Vzz_axis": "at 24° to its shortest bond (to P)", "isotope": "17O", "quadrupole_coupling_size_MHz": 7.94, "highest_NQR_line_MHz": 2.27}, "O5": {"Vzz_1e21_V_per_m2": 8.02, "asymmetry": 0.65, "Vzz_axis": "towards a neighbouring P", "isotope": "17O", "quadrupole_coupling_size_MHz": 4.97, "highest_NQR_line_MHz": 1.39}, "O6": {"Vzz_1e21_V_per_m2": 9.68, "asymmetry": 0.45, "Vzz_axis": "at 15° to its shortest bond (to P)", "isotope": "17O", "quadrupole_coupling_size_MHz": 5.99, "highest_NQR_line_MHz": 1.73}, "O7": {"Vzz_1e21_V_per_m2": 8.63, "asymmetry": 0.18, "Vzz_axis": "towards a neighbouring P", "isotope": "17O", "quadrupole_coupling_size_MHz": 5.34, "highest_NQR_line_MHz": 1.59}}}, "structure": {"cell": {"a": 8.81, "b": 7.165, "c": 10.234, "beta": 104.92}, "sites": [["Ca", "2a", 0, 0, 0], ["Sn", "2b", 0.5, 0, 0], ["Sn", "4e", 0.2909, 0.1288, 0.4654], ["P", "4e", 0.067, 0.0597, 0.6842], ["P", "4e", 0.3071, 0.7214, 0.1795], ["O", "4e", 0.1179, 0.0935, 0.8345], ["O", "4e", 0.1107, 0.5503, 0.8675], ["O", "4e", 0.1348, 0.2023, 0.6014], ["O", "4e", 0.1285, 0.6424, 0.156], ["O", "4e", 0.2782, 0.5914, 0.6072], ["O", "4e", 0.3878, 0.5806, 0.1062], ["O", "4e", 0.3869, 0.7273, 0.3281]], "relaxed_in": "r²SCAN", "starting_structure": "a calculated one from the Alexandria database"}, "ground_state": {"method": "r²SCAN", "program": "dft", "energy_above_hull_meV_per_atom": 67, "magnetic_order": "none"}, "notes_on_the_results": {"notes": ["By Löwdin's projections, O2's p orbital along the axis of Vzz holds 1.51 electrons, and the two across it 1.80 each on average; O4's p orbital along the axis of Vzz holds 1.49 electrons, and the two across it 1.80 each on average; O6's p orbital along the axis of Vzz holds 1.52 electrons, and the two across it 1.79 each on average. These counts move charge from anions to cations, so they compare only between sites with like neighbours, and to about 0.03 electron. In our tests such counts followed large changes of a gradient, but not always those of about 10%.", "Where the asymmetry is near 1, Vzz's sign and axis say little."]}, "run_times": {"this_property": ["r²SCAN single point with electric field gradients (44 atoms, 60 k-points): 19 s on 16 vCPUs (AMD EPYC).", "r²SCAN single point (44 atoms, 60 k-points): 36 s on 16 vCPUs (AMD EPYC).", "Together these used 15 vCPU-minutes."]}}